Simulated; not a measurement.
{"formula": "Sr2Ag2USe5", "space_group": "C2/m", "property": "magnetic ordering temperature, exchange couplings and magnons", "method": {"name": "r²SCAN+rVV10 fit to collinear orders' energies, with a classical Monte Carlo", "program": "The DFT code and UppASD 6.0.2", "known_error": "Our tests had too few crystals with such spins to give its error."}, "notes": ["These values belong to the calculated collinear order, which may well not be the real one, and another order would have others.", "The couplings are from the energies of collinear orders, with the relaxed crystal held. 14 runs were made, in cells of up to 40 atoms. The k-meshes have 18 to 48 points.", "The Curie–Weiss temperature is much rougher than an ordering temperature, and can have the wrong sign where couplings compete.", "With the same couplings, quantum spins S would have mean-field and Curie–Weiss temperatures (S + 1)/S times as large as these classical ones.", "The remaining notes are on the crystal's structure and ground state.", "A partly filled 5f shell has several states in r²SCAN, and a calculation can end in one that is up to 0.1 eV per atom above the lowest, with another gap and another ranking of the magnetic orders.", "The ground state's moments on uranium are the spins alone, without the orbital moments that spin–orbit coupling brings. The real moments on uranium, and their order, may be quite different, or they may vanish.", "r²SCAN puts the filled 5f levels of uranium too high and the empty ones too low, so the real gap may be much wider than r²SCAN's.", "With spin–orbit coupling a gap in r²SCAN+rVV10 is usually too narrow, so it needn't be nearer the real one than the gap without.", "r²SCAN+rVV10 can choose the wrong magnetic order, or give one to a crystal that really has none."], "caution": "Some of these results are doubtful; see the notes after them.", "values": {"neel_temperature_K": null}, "structure": {"cell": {"a": 14.037, "b": 4.216, "c": 10.279, "beta": 120.4}, "sites": [["Ag", "4i", 0.4145, 0, 0.6752], ["Sr", "4i", 0.1602, 0, 0.7281], ["U", "2a", 0, 0, 0], ["Se", "2d", 0, 0.5, 0.5], ["Se", "4i", 0.1826, 0, 0.2927], ["Se", "4i", 0.3851, 0, 0.062]], "relaxed_in": "r²SCAN+rVV10", "starting_structure": "a calculated one, made by putting other elements into a structure from the Materials Project or the Crystallography Open Database and relaxing it with the learned potential PET-OMat"}, "ground_state": {"method": "r²SCAN+rVV10", "program": "dft", "energy_above_hull_meV_per_atom": 8, "magnetic_order": "antiferromagnetic", "kind_of_order_is_decided_in_this_method": false}, "notes_on_the_results": {"notes": ["Because of the f moments of U, none of the figures below is given as a value.", "They are fitted to E = −Σ J e·e over pairs of unit vectors, so a positive J favours parallel spins. There are 4 couplings, out to 9.3 Å, which take in those of longer bonds. Of the couplings, 3 are too small to tell from none, and taken as none. The fit misses the energies by 0.29 meV per spin, where those energies span 12 meV per spin. So large a misfit could hide weak couplings that matter, so the results are rough. The spins are U 2.0 μB, by the orders' net moments. Spin–orbit coupling is left out, and the functional describes the f moments of U badly, so what follows may be far from the truth.", "The chief couplings in meV, each with the first atom's number of such neighbours: U–U +5.85 (2 at 4.22 Å).", "All of one atom's couplings add up to: U +11.7 meV.", "In the model this order is stable against every small turn, so no spiral, canting or other order lies lower.", "In a classical Monte Carlo (UppASD) it orders at 0.93 K, against 45 K in mean field. Its couplings of over a twentieth of the strongest join the spins only into chains. The Monte Carlo's figure then rests on what little holds the order together, and on the shape of the sample that was simulated, so it isn't given as a value. Whether and where the real crystal orders would also depend on quantum fluctuations and on the anisotropy, which is left out. The Curie–Weiss temperature is +45 K for these classical spins.", "Magnons, by UppASD's linear spin-wave theory without anisotropy: their band is 23 meV wide, and a softer mode lies below the long waves, so no speed is given for them.", "The remaining notes are on the crystal's structure and ground state.", "The magnetic order is undecided, since the lowest states are too close to rank with confidence.", "The gap depends on the order: in r²SCAN+rVV10 and on the same k-points, another state, with a net moment of 2.0 μB per formula unit, has a gap that is 0.06 eV narrower.", "The ground state's band edges weren't searched for again with spin–orbit coupling, so its gap with that may be too wide."]}, "run_times": {"this_property": ["r²SCAN+rVV10 single point, 14 runs (spin-polarised): from 16 s (20 atoms, 36 k-points) to 4.6 min (40 atoms, 24 k-points) on 16 vCPUs, summing to 17 min.", "UppASD, classical Heisenberg Monte Carlo temperature scan with the model's ground state and spin waves (2 spins and 2 couplings per cell, supercells of some thousands of spins): 21 s on 16 vCPUs (Intel Xeon).", "Together these used 4.7 vCPU-hours."]}}